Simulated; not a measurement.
{"material": "amorphous Si₈₀B₂₀ oxynitride with 53% N", "nominal_atomic_percent": {"B": 7.99, "N": 31.82, "O": 28.21, "Si": 31.97}, "how_its_cells_were_made": "The learned potential PET-MAD-S 1.6 cooled 6 melts of about 100 atoms (starting temperature 4000 to 4300 K) at 110 to 120 K/ps, with its pressure corrected to DFT's, to 45% of their starting temperature, and then to 300 K in a few ps. VASP, in r²SCAN+rVV10 without spin, then relaxed each glass's atoms and volume at 0 K. Springs kept the hot anions from pairing. So fast a quench leaves more disorder than a real glass has, and the composition may really crystallise or unmix.", "caution": "Some of these results are doubtful; see the notes after them.", "cell": "Number 6 of 6. One cell's values scatter about the glass's.", "atoms_in_the_cell": {"B": 8, "N": 32, "O": 28, "Si": 32}, "structure": {"method": "A learned potential's quench, last relaxed in r²SCAN+rVV10 by our DFT code.", "cubic_cell_side_angstrom": 10.664, "positions_angstrom": {"B": [[2.08, 1.85, 5.31], [0.47, 0.91, 8.4], [3.7, 9.87, 6.78], [0.2, 3.8, 2.93], [0.22, 7.32, 5.71], [5.13, 10.63, 0.25], [7.77, 6.77, 0.53], [3.6, 3.79, 10.3]], "N": [[6.19, 0.99, 0.29], [7.27, 3.8, 0.9], [3.59, 2.18, 5.36], [3.36, 8.75, 5.91], [0.65, 8.16, 6.77], [2.94, 5.28, 4.39], [8.9, 1.85, 0.27], [0.09, 4.89, 3.86], [2.8, 2.78, 0.37], [2.62, 6.26, 7.17], [5.04, 3.88, 10.61], [2.15, 0.79, 4.19], [7.28, 2.5, 8.86], [4.54, 9.75, 7.92], [0.95, 6.34, 9.58], [10.24, 2.1, 8.36], [4.99, 10.48, 4.49], [8.4, 0.05, 9.35], [8.79, 8.59, 7.41], [6.38, 2.82, 6.13], [6.16, 8.46, 5.28], [3.79, 0.17, 10.31], [9.72, 6.53, 5.8], [1.01, 2.38, 5.94], [5.12, 5.89, 5.23], [7.0, 0.15, 6.94], [9.28, 3.78, 6.22], [6.41, 6.6, 0.74], [9.05, 6.81, 0.4], [7.97, 10.52, 4.34], [1.6, 0.66, 9.26], [4.06, 7.68, 3.38]], "O": [[9.16, 6.01, 8.5], [4.0, 4.2, 6.96], [2.16, 9.22, 2.81], [9.84, 4.35, 10.52], [5.12, 5.06, 2.53], [1.7, 6.53, 2.34], [7.39, 6.21, 6.65], [1.79, 0.93, 1.58], [9.76, 3.31, 2.31], [10.63, 8.79, 9.42], [1.49, 3.35, 2.69], [3.0, 4.58, 9.39], [1.11, 7.22, 4.7], [6.75, 8.74, 8.95], [1.89, 8.43, 0.59], [2.36, 8.63, 8.61], [5.44, 9.36, 0.79], [10.44, 10.49, 2.98], [7.94, 4.71, 4.43], [0.03, 10.61, 7.54], [2.75, 0.14, 7.11], [0.79, 4.38, 7.79], [5.26, 7.12, 7.44], [3.84, 7.04, 1.14], [4.54, 7.7, 9.68], [3.99, 1.95, 2.71], [8.27, 10.15, 1.56], [4.89, 1.89, 7.82]], "Si": [[0.07, 3.11, 7.03], [2.6, 2.44, 2.02], [1.87, 5.34, 8.49], [2.31, 7.92, 6.97], [4.39, 6.01, 3.67], [3.87, 1.07, 4.13], [8.96, 3.43, 0.89], [1.4, 10.59, 2.98], [6.36, 2.73, 10.43], [2.67, 7.83, 2.03], [3.09, 10.39, 8.73], [5.92, 4.89, 1.1], [1.31, 7.99, 9.86], [5.27, 8.35, 8.44], [8.85, 10.38, 3.04], [1.48, 5.91, 3.81], [7.88, 0.44, 0.31], [10.37, 9.07, 7.82], [5.11, 7.76, 0.51], [9.51, 5.05, 4.99], [8.77, 6.87, 7.2], [4.6, 2.81, 6.5], [8.84, 1.76, 9.2], [4.51, 8.76, 4.62], [6.08, 6.96, 6.07], [6.63, 10.14, 5.25], [6.51, 1.7, 7.53], [2.44, 1.16, 10.61], [7.69, 3.73, 5.71], [9.93, 5.9, 9.94], [3.6, 5.43, 6.0], [7.72, 9.74, 8.13]]}}, "density": {"method": "The volume that VASP's r²SCAN+rVV10 gave after the learned potential's quench.", "known_error": "It was 4% from the measured density (root mean square) in 45 oxide glasses and dense films.", "g_per_cm3": 2.58}, "thermal_conductivity": {"method": "Calculated by the harmonic theory of Allen and Feldman, in r²SCAN+rVV10 without spin, by our plane-wave PAW DFT code. That relaxed the cell's atoms again at its volume, to 0.003 eV/Å, and found its force constants by perturbation theory, at 500 eV and Γ. They were interpolated to 4×4×4 wavevectors, with the long-ranged forces of the Born charges. A mode's diffusivity sums its couplings to the others by the heat flux, and we gave that sum's delta function a Gaussian's standard deviation of 1.8 meV, which is four spacings of the lower half of the modes. The modes have Bose–Einstein statistics, and the structure is frozen at every temperature. Anharmonicity, the long free paths of sound waves, any electrons' heat and a film's interfaces are left out.", "known_error": "It usually reads low, and it failed its check on films. For about 55 bulk oxide glasses at room temperature, it gave a median 0.8 of the measured value, and 0.65 to 1.1 for eight in ten. About a quarter of those were measured as diffusivities, which we multiplied by our own heat capacities. For 19 oxide and nitride films the median was 0.8 too, but that range was 0.5 to 1.6, and it predicted the changes between one laboratory's films no better than assuming none. In–Zn and In–Ga–Zn oxides read 0.45 to 0.75, and no oxide of Hf or Zr could be checked. Other temperatures are nearly unchecked, and the cold values can be much lower still, as Si₃N₄'s was at 100 K.", "at_300_k_w_per_m_k": 1.05, "along_x_y_and_z_at_300_k_w_per_m_k": [1.18, 0.957, 1.02], "by_temperature_w_per_m_k": {"100 K": 0.424, "150 K": 0.654, "200 K": 0.826, "250 K": 0.955, "300 K": 1.05, "400 K": 1.19, "500 K": 1.27, "600 K": 1.33}}, "dielectric_response": {"method": "Perturbation theory in r²SCAN+rVV10 by our DFT code, on a shifted 2×2×2 mesh, with the ions' part from the harmonic modes at Γ. One soft mode can dominate that part in a cell.", "known_error": "These weren't themselves checked against measurements. In 356 oxide cells both constants were a median 2% above those of a method in VASP, whose static constant erred by about 25% against measured oxides. That one was 1.6 to 1.8 times too high for five of nine films with much La or Zr, and only 0.4 to 0.6 of the four highest measured constants, those of Nb₂O₅, SrTa₂O₆, LaLuO₃ and a bismuth borate.", "electronic_dielectric_constant": 3.1, "static_dielectric_constant": 5.9, "mean_born_charges_e": {"B": 2.16, "N": -2.14, "O": -1.85, "Si": 3.22}}, "notes_on_the_results": {"caution": ["In this cell, as last relaxed in r²SCAN+rVV10 by our DFT code, boron has only two neighbours within 2 Å at 1 of 8 sites. The learned potential's fast quench often leaves such atoms, which a real glass needn't have. In r²SCAN+rVV10, cells with them typically have a harmonic mode at 1,800 to 2,100 cm⁻¹, which cells without them lack."]}, "run_times": ["r²SCAN+rVV10 relaxation, perturbation theory with a field and Allen–Feldman sums in our DFT code (100 atoms): 413 s on 16 vCPUs (AMD EPYC)."]}